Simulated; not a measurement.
{"material": "ZrO2 with Si on 6.25% of the cation sites, stress-free", "series": ["Fluorite oxides with 2 Si on cation sites, in a cell of 32 formula units, stress-free: the host changes", "ZrO2 with n Si on cation sites, in a cell of 32 formula units, stress-free: the number n changes", "ZrO2 with 2 X on cation sites, in a cell of 32 formula units, stress-free: the element X changes", "ZrO2 with 2 Si on cation sites, in a cell of 32 formula units, stress-free: the dopants' arrangement changes"], "method": "Plane-wave PAW DFT in our DFT code, with static nuclei, in a neutral periodic cell of 32 formula units, Zr30Si2O64. Structures were searched with the learned potential PET-MAD, which also proposed the steps, and relaxed on r²SCAN+rVV10's forces at the k-point (¼, ¼, ¼). Values in r²SCAN, PBEsol and LDA are each relaxed again in that functional, on its own lattice, and HSE06's are single points on the r²SCAN+rVV10 structures. Energies, gaps and charges are taken on four k-points that include Γ, after a search for lower electronic states, which also tries spin in the main method, and in the others if the gap is narrow. A gap is between the last filled and the first empty level there, a defect's included. The smooth cutoff is centred at 570 eV, or 510 eV in HSE06. The cell's edges are free and its angles held, but for the monoclinic phase's own. The polar phase's long axis is a, its polar and spacer layers alternate along b, and its polar axis is c. Space groups are those of the pure oxides. Each phase was tested for a plateau by relaxing its atoms further, towards 0.001 eV/Å, and then its cell if they moved, and any fall of over 0.5 meV per formula unit was kept. The cations are in one fixed quasi-random arrangement. Coordinations are Hoppe's effective ones, with their weighted bond lengths. The search for the tetragonal phase leans against forms in which Hf and Zr lose their eighth bond, and of two searches for a sevenfold phase, one that keeps it whole is preferred to one that half collapses. Two cells' levels are lined up by the mean electrostatic potential at their O atoms. There is no vibrational, surface or interface energy.", "known_errors": ["The checks against measurements give mean differences, for r²SCAN+rVV10 unless another method is named. Our marks were set beforehand. A value's is in brackets, and changes between compositions or stresses have to be within 50% of their size, with 80% going the right way.", "The polar phase's lattice constants, against measured ones of HfO2 with Ce, Y or Zr and of ZrO2: 0.6% off on 16 values (mark 1%). This met our marks.", "The HSE06 gap, against a film of Hf0.5Zr0.5O2: 6% too high on 1 value (mark 10%). This met our marks.", "The tetragonal phase's energy over the monoclinic's at 0 K, against the heats of that change in hot HfO2 and ZrO2: 28% too high on 2 values (mark 30%); the change is 98% off. This missed our marks.", "Whether the dopants with which one lab found a high remanent polarisation (Y, La, Sr, Ba, Nd, Sm and Er) favour polar over monoclinic HfO2, at 6.25%, more than those with a low one (Al, Ga, In, Mg, Co and Ni): 42 of 42 pairs go the right way. This met our marks. The order within either group wasn't tested.", "Which way HfO2's phases move with more Y, Sr, Ba, Mg or Ce, against experiment: 5 of 6 go the right way. This met our marks. The wrong one is Mg's.", "Other dopants weren't checked, nor the effects of vacancies or strain.", "VASP's r²SCAN+rVV10 differs by 6% on 23 energies (of 36 meV per formula unit on average).", "In undoped crystals, on 33 energies (of 47 meV per formula unit on average), the differences from the RPA are 6% for r²SCAN+rVV10, 33% for r²SCAN, 13% for PBEsol, 35% for LDA and 50% for HSE06.", "A doped cell's stress-free phases are searched twice, the second time harder. So a lower form may remain.", "Another quasi-random arrangement of the dopants changed 84 energies between phases by 24% on average, and 28 meV per formula unit at most."], "energy_over_the_polar_phase_meV_per_formula_unit": {"monoclinic (P2₁/c)": {"r²SCAN+rVV10": -27.8, "r²SCAN": -43.4, "PBEsol": -41.5, "LDA": -29.1, "HSE06": -57.2, "methods_agree_on_the_sign": "yes"}, "antipolar orthorhombic (Pbca)": {"r²SCAN+rVV10": 22.6, "r²SCAN": 32.4, "PBEsol": 21.3, "LDA": 13.7, "HSE06": 37.1, "methods_agree_on_the_sign": "yes"}, "tetragonal (P4₂/nmc)": {"r²SCAN+rVV10": -41.4, "r²SCAN": -35.0, "PBEsol": -33.2, "LDA": -49.7, "HSE06": -31.5, "methods_agree_on_the_sign": "yes"}}, "lowest_of_these": {"r²SCAN+rVV10": "tetragonal", "r²SCAN": "monoclinic", "PBEsol": "monoclinic", "LDA": "tetragonal", "HSE06": "monoclinic"}, "r²SCAN+rVV10_over_the_polar_phase_in_two_other_quasi_random_arrangements_searched_once_meV_per_formula_unit": [{"monoclinic": -32.8, "antipolar": 16.4, "tetragonal": -29.9}, {"monoclinic": -13.6, "antipolar": 10.1, "tetragonal": -50.8}], "changes": {"from": "ZrO2, stress-free", "the monoclinic (P2₁/c) phase's energy over the polar phase's, in meV per formula unit": {"r²SCAN+rVV10": 6.4, "r²SCAN": 7.0, "PBEsol": 11.2, "LDA": 10.4, "HSE06": 5.5, "methods_agree_on_the_sign": "yes"}, "the antipolar orthorhombic (Pbca) phase's energy over the polar phase's, in meV per formula unit": {"r²SCAN+rVV10": 36.4, "r²SCAN": 42.4, "PBEsol": 32.5, "LDA": 26.9, "HSE06": 44.5, "methods_agree_on_the_sign": "yes"}, "the tetragonal (P4₂/nmc) phase's energy over the polar phase's, in meV per formula unit": {"r²SCAN+rVV10": -68.2, "r²SCAN": -65.4, "PBEsol": -59.2, "LDA": -59.8, "HSE06": -63.2, "methods_agree_on_the_sign": "yes"}, "the polar phase's gap, in eV": {"r²SCAN+rVV10": -0.11, "r²SCAN": -0.07, "PBEsol": -0.09, "LDA": -0.13, "HSE06": -0.09, "methods_agree_on_the_sign": "yes"}, "the polar phase's last filled and first empty levels, in eV": {"HSE06": [0.04, -0.05]}}, "phases": {"polar orthorhombic (Pca2₁)": {"search": "PET-MAD relaxed 75 starts, of which 68 kept this phase, and r²SCAN+rVV10 refined 6.", "r²SCAN+rVV10": {"a_b_c_A": [5.306, 5.049, 5.061], "volume_per_cation_site_A3": 33.89, "by_element": {"Si": {"coordination": 4.8, "bond_A": 1.736, "bader_charge_e": 3.3}, "Zr": {"coordination": 6.4, "bond_A": 2.131, "bader_charge_e": 2.69}, "O": {"coordination": 3.0, "bond_A": 2.083, "bader_charge_e": -1.36}}, "mean_anion_shifts_from_fluorite_A": {"tetragonal_along_a": 0.39, "polar_along_c": 0.215, "antipolar_along_c": 0.231}, "rms_shift_from_the_pure_phase_A": 0.23}, "r²SCAN": {"a_b_c_A": [5.328, 5.06, 5.074]}, "PBEsol": {"a_b_c_A": [5.29, 5.038, 5.049]}, "LDA": {"a_b_c_A": [5.237, 5.004, 5.011]}, "gap_eV": {"r²SCAN+rVV10": 4.29, "r²SCAN": 4.33, "PBEsol": 3.78, "LDA": 3.77, "HSE06": 5.43}}, "monoclinic (P2₁/c)": {"search": "PET-MAD relaxed 91 starts, of which 91 kept this phase, and r²SCAN+rVV10 refined 6.", "r²SCAN+rVV10": {"a_b_c_A": [5.364, 5.173, 5.14], "angles_deg": [90.0, 90.0, 100.1], "volume_per_cation_site_A3": 35.1, "by_element": {"Si": {"coordination": 4.0, "bond_A": 1.667, "bader_charge_e": 3.29}, "Zr": {"coordination": 6.5, "bond_A": 2.132, "bader_charge_e": 2.68}, "O": {"coordination": 3.1, "bond_A": 2.077, "bader_charge_e": -1.36}}}, "r²SCAN": {"a_b_c_A": [5.379, 5.188, 5.151], "angles_deg": [90.0, 90.0, 100.2]}, "PBEsol": {"a_b_c_A": [5.345, 5.159, 5.142], "angles_deg": [90.0, 90.0, 100.4]}, "LDA": {"a_b_c_A": [5.298, 5.118, 5.107], "angles_deg": [90.0, 90.0, 100.4]}, "gap_eV": {"r²SCAN+rVV10": 4.29, "r²SCAN": 4.29, "PBEsol": 3.71, "LDA": 3.7, "HSE06": 5.39}, "last_filled_and_first_empty_levels'_shifts_from_the_polar_phase_eV": {"HSE06": [-0.05, -0.08]}}, "antipolar orthorhombic (Pbca)": {"search": "PET-MAD relaxed 51 starts, of which 51 kept this phase, and r²SCAN+rVV10 refined 4.", "r²SCAN+rVV10": {"a_b_c_A": [5.217, 5.016, 5.079], "volume_per_cation_site_A3": 33.23, "by_element": {"Si": {"coordination": 4.7, "bond_A": 1.761, "bader_charge_e": 3.27}, "Zr": {"coordination": 6.7, "bond_A": 2.145, "bader_charge_e": 2.69}, "O": {"coordination": 3.2, "bond_A": 2.097, "bader_charge_e": -1.36}}}, "r²SCAN": {"a_b_c_A": [5.226, 5.029, 5.095]}, "PBEsol": {"a_b_c_A": [5.207, 5.006, 5.067]}, "LDA": {"a_b_c_A": [5.17, 4.97, 5.024]}, "gap_eV": {"r²SCAN+rVV10": 3.98, "r²SCAN": 3.98, "PBEsol": 3.46, "LDA": 3.46, "HSE06": 5.09}, "last_filled_and_first_empty_levels'_shifts_from_the_polar_phase_eV": {"HSE06": [0.08, -0.26]}}, "tetragonal (P4₂/nmc)": {"search": "PET-MAD relaxed 67 starts, of which 67 kept this phase, and r²SCAN+rVV10 refined 3.", "r²SCAN+rVV10": {"a_b_c_A": [5.207, 5.07, 5.062], "volume_per_cation_site_A3": 33.41, "by_element": {"Si": {"coordination": 4.0, "bond_A": 1.676, "bader_charge_e": 3.3}, "Zr": {"coordination": 6.5, "bond_A": 2.14, "bader_charge_e": 2.7}, "O": {"coordination": 3.0, "bond_A": 2.079, "bader_charge_e": -1.37}}, "rms_shift_from_the_pure_phase_A": 0.23, "share_of_Hf_and_Zr_with_eight_bonds_of_those_that_vacancies_allow": 0.8}, "r²SCAN": {"a_b_c_A": [5.232, 5.082, 5.071]}, "PBEsol": {"a_b_c_A": [5.187, 5.059, 5.051]}, "LDA": {"a_b_c_A": [5.084, 5.014, 5.039]}, "gap_eV": {"r²SCAN+rVV10": 4.56, "r²SCAN": 4.57, "PBEsol": 4.04, "LDA": 4.08, "HSE06": 5.73}, "last_filled_and_first_empty_levels'_shifts_from_the_polar_phase_eV": {"HSE06": [-0.12, 0.18]}}, "non-polar orthorhombic (Pbcn)": {"search": "PET-MAD relaxed 27 starts, of which 0 kept this phase, and r²SCAN+rVV10 refined 2.", "not_found": "In r²SCAN+rVV10 it relaxed to a structure nearer to the tetragonal phase. It ended 0.23 Å rms from the pure tetragonal phase, with 0 atoms over 0.7 Å from its sites, and 8% of the way to the antipolar phase. That end lies at -41.4 meV per formula unit from the polar phase."}}, "r²SCAN+rVV10_structure_of_the_polar_phase": {"cell_A": [[10.612, 0.0, 0.0], [0.0, 10.097, 0.0], [0.0, 0.0, 10.121]], "fractional_positions": {"Si": "0.0513 0.9562 0.9754; 0.2153 0.4960 0.2631", "Zr": "0.0116 0.0124 0.5060; 0.9842 0.2362 0.2439; 0.9816 0.2384 0.7637; 0.0220 0.5080 0.0110; 0.0073 0.5036 0.4961; 0.9895 0.7661 0.2625; 0.9853 0.7398 0.7449; 0.2363 0.0148 0.2439; 0.2390 0.0011 0.7490; 0.2672 0.2619 0.0180; 0.2599 0.2436 0.5026; 0.2277 0.5070 0.7416; 0.2767 0.7276 0.0000; 0.2573 0.7326 0.4796; 0.5022 0.0068 0.0023; 0.5109 0.0090 0.4971; 0.4872 0.2553 0.2538; 0.4791 0.2446 0.7528; 0.5261 0.5117 0.9944; 0.5142 0.5027 0.4993; 0.4900 0.7482 0.2485; 0.4799 0.7395 0.7382; 0.7345 0.0179 0.2427; 0.7276 0.0084 0.7534; 0.7626 0.2456 0.0050; 0.7647 0.2415 0.5032; 0.7422 0.5108 0.2539; 0.7376 0.5124 0.7493; 0.7726 0.7519 0.0029; 0.7563 0.7484 0.5018", "O": "0.1450 0.1583 0.1375; 0.1116 0.1394 0.3834; 0.1377 0.1415 0.6378; 0.0739 0.0951 0.8918; 0.0798 0.4104 0.1882; 0.1861 0.4085 0.4128; 0.0686 0.4003 0.6642; 0.1741 0.3933 0.9094; 0.1832 0.6066 0.1289; 0.1060 0.6242 0.3597; 0.1304 0.6426 0.6171; 0.1134 0.6384 0.8776; 0.0694 0.9146 0.1334; 0.1556 0.8831 0.3839; 0.0722 0.9015 0.6656; 0.1804 0.8866 0.9143; 0.3890 0.1258 0.1315; 0.3570 0.1056 0.3795; 0.3853 0.1059 0.6297; 0.3394 0.1190 0.8827; 0.3168 0.3794 0.1882; 0.4318 0.3361 0.4347; 0.3177 0.3455 0.6739; 0.4336 0.3466 0.9327; 0.4241 0.6403 0.1005; 0.3394 0.5981 0.3422; 0.3793 0.6065 0.6069; 0.3651 0.6017 0.8621; 0.3257 0.8619 0.1544; 0.4177 0.8421 0.4165; 0.3150 0.8424 0.6561; 0.4243 0.8533 0.9010; 0.6310 0.1506 0.1245; 0.6108 0.1447 0.3741; 0.6328 0.1430 0.6248; 0.5912 0.1335 0.8744; 0.5753 0.4122 0.1749; 0.6806 0.4057 0.4240; 0.5676 0.4087 0.6774; 0.6857 0.4101 0.9202; 0.6608 0.6417 0.1244; 0.6052 0.6407 0.3747; 0.6330 0.6397 0.6221; 0.6149 0.6506 0.8708; 0.5714 0.9100 0.1704; 0.6722 0.9065 0.4186; 0.5685 0.9015 0.6646; 0.6800 0.9117 0.9308; 0.8775 0.1155 0.1246; 0.8623 0.1082 0.3757; 0.8860 0.1078 0.6257; 0.8325 0.1366 0.8594; 0.8325 0.3601 0.1677; 0.9276 0.3436 0.4181; 0.8221 0.3475 0.6718; 0.9355 0.3487 0.9294; 0.9159 0.6304 0.1273; 0.8590 0.6186 0.3769; 0.8843 0.6080 0.6246; 0.8652 0.6170 0.8774; 0.8227 0.8502 0.1820; 0.9223 0.8493 0.4326; 0.8168 0.8421 0.6796; 0.9369 0.8646 0.9185"}}, "run_times": ["one phase's search with PET-MAD, and its r²SCAN+rVV10 relaxations in our DFT code, 20 runs (96 atoms): 186 to 592 s each on 4 vCPUs (AMD EPYC).", "tighter r²SCAN+rVV10 relaxations of the phases in our DFT code, 12 runs (96 atoms): 66 to 469 s each on 8 vCPUs (AMD EPYC, Intel Xeon).", "r²SCAN+rVV10 single points in our DFT code, with a search for lower electronic states and Bader charges (96 atoms): 1,094 s on 8 vCPUs (AMD EPYC).", "the phases, bands and saddle relaxed again in r²SCAN, in our DFT code, with steps from PET-MAD (96 atoms): 2,692 s on 4 vCPUs (AMD EPYC).", "tighter r²SCAN relaxations of the phases in our DFT code (96 atoms): 191 s on 8 vCPUs (AMD EPYC).", "r²SCAN single points in our DFT code, with a search for lower electronic states (96 atoms): 341 s on 8 vCPUs (AMD EPYC).", "the phases, bands and saddle relaxed again in PBEsol, in our DFT code, with steps from PET-MAD (96 atoms): 1,252 s on 4 vCPUs (AMD EPYC).", "tighter PBEsol relaxations of the phases in our DFT code (96 atoms): 356 s on 8 vCPUs (Intel Xeon).", "PBEsol single points in our DFT code, with a search for lower electronic states (96 atoms): 92 s on 8 vCPUs (AMD EPYC).", "the phases, bands and saddle relaxed again in LDA, in our DFT code, with steps from PET-MAD (96 atoms): 1,394 s on 4 vCPUs (AMD EPYC).", "tighter LDA relaxations of the phases in our DFT code (96 atoms): 219 s on 8 vCPUs (AMD EPYC).", "LDA single points in our DFT code, with a search for lower electronic states (96 atoms): 78 s on 8 vCPUs (AMD EPYC).", "HSE06 single points in our DFT code, with a search for lower electronic states (96 atoms): 51 s on one H200.", "r²SCAN+rVV10 single points in our DFT code, with a search for lower electronic states, 2 runs (96 atoms): 117 to 130 s each on 8 vCPUs (AMD EPYC)."]}